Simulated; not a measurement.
{"formula": "CaSnO3", "space_group": "I4/mcm", "property": "Mössbauer parameters", "of": {"nucleus": "119Sn"}, "method": {"name": "r²SCAN", "program": "dft", "known_error": "In our tests its isomer shifts missed 27 measured ones by 0.12 mm/s on average, and its splittings were typically a quarter off, and too large for tin(II)."}, "notes": ["The parameters are for atoms at rest. Velocities are for the γ ray of 23.87 keV. The splitting has the sign of eQVzz, for the excited level's tabulated quadrupole moment Q of −132 mb (Stone, IAEA, INDC(NDS)-0833, 2021).", "The isomer shift is against CaSnO₃ or SnO₂, from the density at the nucleus by a straight line that is fitted to the measured shifts of 27 sites. How well it ranks similar crystals hasn't been tested.", "Spin–orbit coupling is left out, which can move the gradients at and beside Sn. In our tests it moved some heavy elements' by next to nothing, and Bi's in Bi₂Se₃ by over half.", "The remaining notes are on the crystal's structure and ground state.", "The gap in r²SCAN is typically 20 to 30% too narrow, by our tests."], "values": {"sites": {"Sn": {"isomer_shift_mm_per_s": -0.01, "quadrupole_splitting_mm_per_s": -0.06, "Vzz_1e21_V_per_m2": 0.72, "asymmetry": 0, "Vzz_axis": "along c (towards a neighbouring O)"}}}, "structure": {"cell": {"a": 5.558, "c": 8.111}, "sites": [["Ca", "4b", 0, 0.5, 0.25], ["Sn", "4c", 0, 0, 0], ["O", "4a", 0, 0, 0.25], ["O", "8h", 0.1776, 0.6776, 0]], "relaxed_in": "r²SCAN", "starting_structure": "a calculated one from the Open Quantum Materials Database"}, "ground_state": {"method": "r²SCAN", "program": "dft", "energy_above_hull_meV_per_atom": 66, "magnetic_order": "none"}, "notes_on_the_results": {"notes": ["By Löwdin's projections, Sn's valence shell holds 0.76 s and 1.54 p electrons, of which the p orbital along the axis of Vzz holds 0.51 electrons, and the two across it 0.51 each on average. These counts move charge from anions to cations, so they compare only between sites with like neighbours, and to about 0.03 electron. In our tests an imbalance of under 0.2 electron followed the gradient poorly. In a few test crystals an s electron was worth about +3.6 mm/s of shift, and a p electron −0.4.", "The remaining notes are on the crystal's structure and ground state.", "The crystal lies 66 meV per atom above another structure of this formula, a measured one (COD 9015404) in space group Pnma."]}, "run_times": {"this_property": ["r²SCAN single point with electric field gradients (10 atoms, 7×7×7 k-mesh): 9 s on 4 vCPUs (Intel Xeon).", "r²SCAN single point (10 atoms, 7×7×7 k-mesh): 11 s on 4 vCPUs (Intel Xeon).", "Together these used 80 vCPU-seconds."]}}